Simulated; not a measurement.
{"formula": "Eu2ZnGe2OS6", "space_group": "P-42_1m", "property": "relaxed structure and ground state", "method": {"name": "PBE", "program": "VASP 6.6.1", "in_general": "The crystal is relaxed with density functional theory in VASP, a plane-wave PAW code, using PBE, a GGA functional, with spin. DFT starts from a learned potential's guess (PET-MAD or PET-OMat) where that lies near the starting structure, and from the starting structure too where the guess goes far. A few collinear magnetic orders are tried wherever a moment survives, and the relaxation keeps the starting symmetry unless such an order lowers it. All this is at 0 K, for perfectly ordered crystals, without zero-point energy, spin–orbit coupling, a Hubbard U or long-range dispersion forces. VASP gives the energies, forces and stresses, and our own optimiser moves the atoms and the cell, with the stress corrected for the finite cutoff.", "caveats": ["The ground state's runs didn't search the filling of the open d or f shell, so a state of lower energy, perhaps with a gap, may have been missed."]}, "caution": "Some of these results are doubtful; see the notes after them.", "values": {"volume_Å3_per_atom": 22.9, "density_g_per_cm3": 4.37, "formation_energy_eV_per_atom": -1.231, "band_gap_eV": 0.0, "magnetic_order": "antiferromagnetic", "net_spin_moment_μB_per_formula_unit": 0.0, "largest_atomic_spin_moment_μB": 6.71}, "structure": {"cell": {"a": 9.438, "c": 6.17}, "sites": [["Eu", "4e", 0.8432, 0.6568, -0.0005], ["Ge", "4e", 0.8719, 0.3719, 0.5777], ["Zn", "2b", 0.5, 0.5, 0.5], ["S", "8f", 0.6733, 0.4364, 0.7524], ["S", "4e", 0.8662, 0.3662, 0.2221], ["O", "2c", 0, 0.5, 0.7044]], "relaxed_in": "PBE", "starting_structure": "a measured one from the Crystallography Open Database", "before_relaxation": {"space_group": "P-42_1m", "cell": {"a": 9.384, "c": 6.151}, "sites": [["Eu", "4e", 0.8422, 0.6578, 0.002], ["Ge", "4e", 0.8729, 0.3729, 0.5793], ["Zn", "2b", 0.5, 0.5, 0.5], ["S", "8f", 0.6759, 0.4372, 0.7482], ["S", "4e", 0.8651, 0.3651, 0.2311], ["O", "2c", 0, 0.5, 0.6976]]}}, "measured": ["The calculation began from the structure of COD 7249574 (Wang et al., CrystEngComm, 2024, doi:10.1039/D4CE01051E)."], "notes_on_the_results": {"notes": ["Relaxed Eu₂ZnGe₂OS₆: space group P-42_1m, 24 atoms in the primitive cell, 22.90 Å³ per atom, 4.37 g/cm³", "Neighbours: Eu has 1 O at 2.77 Å and 7 S at 3.04 to 3.11 Å. Ge has 1 O at 1.88 Å and 3 S (1 at 2.20 and 2 at 2.25 Å) [GeOS₃ tetrahedron, angles 99 to 118°]. Zn has 4 S at 2.34 Å [ZnS₄ tetrahedron, angles 96 to 116°]. S1 has 1 Ge at 2.25 Å, 1 Zn at 2.34 Å (Ge–S–Zn 110°) and 2 Eu at 3.04 and 3.05 Å. S2 has 1 Ge at 2.20 Å and 3 Eu (2 at 3.07 and 1 at 3.11 Å). O has 2 Ge at 1.88 Å (131° apart) and 2 Eu at 2.77 Å. The shortest Ge–Ge distance is 3.42 Å, Ge–Zn 3.74 Å and Eu–Ge 3.75 Å.", "Formation energy: −1.231 eV per atom, from bcc Eu (space group Im-3m, antiferromagnetic in PBE), hcp Zn (space group P6_3/mmc), Ge (space group Fd-3m), O₂ molecules and orthorhombic S₈ (space group Fddd).", "Magnetism: undecided, since the lowest states are too close to rank with confidence. One has a net moment of 14.0 μB per formula unit, and the results here are for another, which is antiferromagnetic, with no net moment. Spins are parallel out to 4.18 Å, and opposed in all of the Eu–Eu pairs at 5.04 Å and in none at 6.17 Å. The spins form (100) layers 1.8 to 3.0 Å apart, two up and two down. The moments within atomic spheres, whose radii are about 0.4 of each atom's shortest bond and so grow with it, are Eu ±6.71 μB.", "No state is clearly lower than this one, of those found from five collinear starts. On the structure relaxed from parallel spins, rougher runs with fewer k-points give the states these energies in meV per Eu, by the share of Eu–Eu pairs that are opposed: none at 4.18 Å, none at 5.04 Å and all at 6.17 Å, −3.0; none at 4.18 Å, all at 5.04 Å and all at 6.17 Å, −2.6; this order (none at 4.18 Å, all at 5.04 Å and none at 6.17 Å), −2.1; all at 4.18 Å, half at 5.04 Å and none at 6.17 Å, −1.8; parallel, 0. With the full k-points, and relaxed only where that promised a gain, this state lies 2.3 meV per Eu below parallel spins. Relaxing this order promised next to no gain, so its structure is the one to which the parallel start relaxed.", "Band gap (PBE): none, or under 0.05 eV, as the valence and conduction bands touch or nearly do. The density of states at the Fermi level, averaged over about 0.1 eV, is 0.24 per eV per atom. But PBE puts europium's filled 4f states too high, which often closes a gap. The electrons here nearly fill whole bands, so the real crystal may well be a semiconductor."], "on_the_method": {"caveats": ["The density of states at the Fermi level, averaged over about 0.1 eV, is 0.24 per eV per atom. But PBE puts europium's filled 4f states too high, which often closes a gap."]}}, "run_times": {"this_calculation": ["The learned potential PET-OMat, first guess at the structure, which DFT may not use (24 atoms): 8 s on 4 vCPUs (Intel Xeon).", "VASP, PBE single point, 11 runs (spin-polarised): from 3.1 min (24 atoms, 8 k-points, light settings) to 42 min (48 atoms, 54 k-points) on 32 vCPUs, summing to 2.3 h.", "The learned potential PET-OMat, finite-difference Hessian to precondition DFT's relaxation (24 atoms): 8 s on 4 vCPUs (Intel Xeon).", "VASP, PBE relaxation (24 atoms, 54 k-points, spin-polarised, 4 steps): 21 min on 32 vCPUs (AMD EPYC).", "VASP, PBE single point with band energies (24 atoms, 108 k-points, bands at 46 k-points, spin-polarised): 20 min on 32 vCPUs (Intel Xeon).", "Together these used 96 vCPU-hours."]}}